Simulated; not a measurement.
{"material": "amorphous SiO₂/largely crystalline HfO₂ with an oxide layer of 75% Dy and 25% Y", "family": "dipole layers between amorphous silica and largely crystalline hafnia", "design": {"dopant": "Y", "codopant": "Dy", "share": 75}, "added_cations_1e14_per_cm2": {"Dy": 5.44, "Y": 1.81}, "method": "Learned potentials made this structure. NEP89 quenched the two films, and PET-MAD relaxed them, and then, with every mass set to 25 u, melted the middle of the stack at 5000 K, held it at 3200 K for 4.5 ps, cooled it to 1400 K in 9 ps and then to 100 K, and relaxed it. r²SCAN in our DFT code at 500 eV (PAW, Γ point, dipole correction) then relaxed it for up to 12 steps, towards 0.12 eV/Å. Atoms tagged 0 stayed where the potentials put them, and those tagged 2 moved as one body. The undoped stacks' and crystalline oxides' values were calculated beforehand in our DFT code, with the same PAW files. A threshold shift is the vacuum step of a blank, which is the same stack with a layer of HfO₂, less this stack's. The learned potential is poor for open 4f shells, so it melted Y in place of Dy, and only the DFT relaxation tells the two apart. There Dy is trivalent, with its 4f electrons held in the core, so their levels are left out of the gap.", "check_against_measurements": "This method missed its check: for six elements, differences between mean shifts were 0.32 V off, where 0.25 was allowed and predicting no change gives 0.44. That supports a large change's direction, and not its size. The other quantities are unchecked. Measured with Dy alone, in other stacks: about −0.25 V from a 1 nm cap, of which an unknown share reached the interface (Van Elshocht et al., Journal of Vacuum Science and Technology B 27, 209, 2009). Measured with Y alone, in other stacks: −0.14 V for 0.1 nm of its oxide, and −0.22 V for 0.7 nm (Zheng et al., IEEE Transactions on Electron Devices, 2022).", "limits": "There is no silicon channel, gate metal or fixed charge, and the layer was put at the interface by hand. The potentials have no explicit long-range electrostatics. PET-MAD's energies favour large dipoles more than r²SCAN's do, so it probably exaggerates differences between layers. The slab's free faces can set its gap. The melt's height is fixed by an assumed volume for each oxide, which the added thickness mostly repeats.", "note": "This is one small glass. Its step scatters from glass to glass by 0.6 to 1.2 V, depending on the layer, so only the mean of many is a prediction. A state's shares are as our DFT code divides it among the atoms, and another division would give other shares.", "caution": "Some of these results are doubtful; see the notes after them.", "zero_of_the_shifts": "The blank only adds HfO₂ to HfO₂, which should shift nothing, yet its vacuum step lies 0.26 ± 0.05 V from that of the stack with no layer, for an unknown cause. So the zero of these shifts is unsure by about that much, and those from the blank were mostly more negative than the measured ones.", "threshold_shift_of_all_cells_V": {"mean": -0.321, "standard_error": 0.068, "cells": 128, "mean_from_the_stack_with_no_layer": -0.056}, "r2SCAN": {"vacuum_step_hafnia_less_silica_eV": -1.523, "slab_gap_eV": 3.771, "highest_filled_state_shares": {"O": 0.95, "Si": 0.01, "Hf": 0.01, "Dy": 0.02, "Y": 0.01}, "lowest_empty_state_shares": {"O": 0.43, "Si": 0.0, "Hf": 0.57, "Dy": 0.0, "Y": 0.0}, "threshold_shift_V": 0.233, "largest_force_left_eV_per_angstrom": 0.285, "dopants": {"Dy": {"effective_coordination_number": 5.49, "oxygen_bond_angstrom": 2.274, "share_of_its_oxygens_on_Si": 0.4, "share_of_its_oxygens_on_Hf": 0.68}, "Y": {"effective_coordination_number": 5.16, "oxygen_bond_angstrom": 2.251, "share_of_its_oxygens_on_Si": 0.3, "share_of_its_oxygens_on_Hf": 0.6}}, "Si_O_Si_bridges": 43, "oxygens_on_one_Si": 10, "O_O_bonds": 0}, "structure_from_the_learned_potentials": {"cell_angstrom": [10.5, 10.5, 29.0], "elements": "O O O Si O Si Si Si Si O O O Si O O Si O O Si O Si O O Si O Si O Si O Si O O O O O Si O O Si O Si O O O O O O Si O O O O O O O Si O Si Si Si Si O Si O O O O O Si O O O O Hf O Hf Hf O O O O O O O O O Hf Hf O O O Hf O Hf O O O O Hf O Hf O O O Hf O Hf Hf O O O O Hf Hf Hf O Hf Hf O Hf O O O Hf Hf Hf O O O Hf O Hf O O O O O O O O Hf O O O O Dy O O O O Y O Dy Dy Dy O O O Dy O O Dy O Y", "tags": "10100111100101111100001100001000111111010101001000010001111010110101010022122122122221112121112222212211211121221221111211112212122111212111122211111111111111111111", "positions_angstrom": [[3.885, 8.01, 10.15], [8.64, 5.703, 7.545], [2.135, 9.784, 9.203], [5.654, 4.928, 6.736], [6.681, 10.021, 8.845], [5.338, 0.383, 8.654], [3.62, 4.772, 11.569], [4.212, 7.69, 11.689], [1.531, 4.765, 9.274], [6.353, 4.644, 8.182], [8.553, 8.902, 7.427], [9.27, 10.255, 13.943], [1.719, 0.686, 8.526], [7.444, 6.29, 18.207], [7.625, 6.894, 12.425], [10.13, 0.788, 10.415], [4.415, 9.663, 8.073], [0.194, 0.105, 11.766], [2.967, 1.622, 5.957], [2.766, 3.223, 5.646], [8.082, 9.222, 8.925], [2.188, 3.916, 8.015], [8.115, 8.015, 10.031], [10.426, 9.617, 13.01], [8.873, 7.211, 5.398], [7.969, 4.474, 8.392], [9.904, 9.843, 5.386], [2.728, 4.519, 6.6], [9.208, 2.076, 10.725], [0.227, 0.651, 5.927], [0.451, 7.987, 6.768], [4.494, 1.259, 5.464], [8.154, 1.459, 15.473], [9.239, 10.249, 9.552], [8.354, 4.432, 9.946], [3.325, 8.755, 8.848], [0.417, 4.157, 10.301], [5.974, 1.108, 12.044], [8.563, 2.838, 6.004], [0.984, 1.455, 9.737], [8.208, 5.837, 5.975], [9.378, 4.017, 12.454], [2.876, 1.287, 7.552], [4.608, 1.084, 9.913], [8.455, 3.114, 7.618], [5.592, 3.574, 5.87], [2.561, 4.867, 12.803], [9.53, 8.482, 6.214], [0.432, 0.506, 7.543], [6.58, 5.996, 5.927], [1.726, 0.815, 5.265], [3.055, 7.868, 12.786], [4.114, 5.325, 6.861], [0.811, 6.047, 8.554], [7.326, 1.817, 5.589], [8.287, 8.116, 11.679], [5.215, 8.922, 12.106], [4.532, 1.675, 11.447], [6.247, 10.103, 12.627], [1.43, 6.865, 7.302], [9.427, 0.41, 15.428], [1.761, 5.754, 6.151], [9.448, 3.656, 10.881], [1.192, 9.475, 14.009], [8.563, 4.352, 5.319], [7.664, 9.58, 12.074], [5.712, 1.647, 7.703], [2.808, 5.114, 10.201], [5.797, 2.002, 6.132], [9.867, 8.192, 12.305], [2.737, 7.598, 7.932], [9.898, 2.016, 5.623], [8.196, 3.067, 21.921], [9.67, 10.066, 23.306], [4.646, 6.08, 11.806], [9.671, 3.066, 23.306], [1.832, 8.316, 22.203], [4.652, 6.639, 17.954], [0.466, 4.814, 23.674], [2.945, 6.566, 21.918], [9.855, 4.798, 19.219], [5.666, 6.568, 21.724], [8.524, 1.318, 23.735], [3.273, 4.816, 23.732], [8.194, 6.57, 21.922], [1.646, 3.421, 17.847], [5.554, 2.817, 19.626], [0.424, 6.873, 19.488], [0.465, 8.317, 23.677], [6.741, 8.228, 20.03], [5.665, 10.067, 21.725], [5.852, 10.067, 19.287], [1.883, 10.005, 17.696], [8.424, 8.252, 17.585], [0.419, 3.066, 21.718], [5.714, 1.316, 23.681], [2.948, 3.067, 21.918], [8.525, 8.319, 23.735], [4.419, 3.065, 23.308], [4.511, 4.52, 19.416], [7.083, 1.318, 22.21], [3.272, 1.317, 23.731], [6.941, 4.679, 20.11], [1.8, 1.388, 20.111], [7.084, 4.817, 22.208], [7.078, 1.172, 20.165], [5.879, 6.42, 19.556], [9.04, 10.489, 19.884], [0.416, 10.065, 21.719], [1.769, 4.9, 20.044], [0.417, 6.567, 21.719], [8.526, 4.819, 23.734], [5.1, 8.03, 16.52], [7.081, 8.318, 22.211], [1.835, 4.815, 22.203], [4.48, 1.15, 19.318], [3.024, 5.073, 18.169], [2.646, 10.084, 19.409], [6.612, 2.979, 17.967], [4.416, 10.066, 23.309], [1.698, 8.345, 20.12], [5.569, 9.964, 17.218], [5.207, 6.634, 15.084], [8.901, 3.415, 14.741], [1.833, 1.317, 22.202], [9.67, 6.567, 23.306], [9.591, 8.517, 19.524], [5.714, 4.816, 23.678], [0.602, 3.87, 14.667], [4.417, 6.565, 23.309], [5.669, 3.066, 21.724], [8.102, 4.392, 18.32], [10.041, 7.123, 17.43], [7.826, 10.039, 18.421], [3.272, 8.316, 23.73], [1.176, 6.714, 14.928], [0.465, 1.317, 23.674], [4.256, 8.93, 19.36], [2.961, 4.745, 16.183], [9.714, 1.71, 19.283], [0.664, 3.064, 19.571], [2.944, 10.067, 21.919], [8.194, 10.068, 21.922], [5.713, 8.316, 23.684], [7.145, 7.92, 16.114], [1.172, 8.607, 16.207], [3.362, 0.988, 12.274], [9.542, 9.591, 16.416], [7.083, 3.987, 14.569], [1.782, 6.594, 17.981], [3.247, 6.255, 14.441], [9.12, 3.894, 16.707], [0.313, 5.581, 13.179], [0.378, 5.304, 16.405], [7.199, 6.186, 14.395], [0.239, 1.322, 15.576], [3.78, 1.319, 15.315], [9.255, 5.58, 14.733], [5.892, 1.166, 15.852], [3.375, 8.467, 15.614], [4.406, 3.334, 11.458], [3.377, 10.01, 13.821], [5.847, 10.175, 14.206], [2.027, 2.526, 15.757]]}, "structure_after_r2SCAN": {"cell_angstrom": [10.5, 10.5, 29.0], "elements": "O O O Si O Si Si Si Si O O O Si O O Si O O Si O Si O O Si O Si O Si O Si O O O O O Si O O Si O Si O O O O O O Si O O O O O O O Si O Si Si Si Si O Si O O O O O Si O O O O Hf O Hf Hf O O O O O O O O O Hf Hf O O O Hf O Hf O O O O Hf O Hf O O O Hf O Hf Hf O O O O Hf Hf Hf O Hf Hf O Hf O O O Hf Hf Hf O O O Hf O Hf O O O O O O O O Hf O O O O Dy O O O O Y O Dy Dy Dy O O O Dy O O Dy O Y", "tags": "10100111100101111100001100001000111111010101001000010001111010110101010022122122122221112121112222212211211121221221111211112212122111212111122211111111111111111111", "positions_angstrom": [[3.993, 8.023, 10.066], [8.64, 5.703, 7.545], [2.157, 9.793, 9.213], [5.654, 4.928, 6.736], [6.681, 10.021, 8.845], [5.359, 0.396, 8.655], [3.539, 4.775, 11.593], [3.987, 7.698, 11.629], [1.52, 4.757, 9.262], [6.353, 4.644, 8.182], [8.553, 8.902, 7.427], [9.057, 10.246, 13.808], [1.719, 0.686, 8.526], [7.446, 6.38, 17.871], [7.613, 6.697, 12.272], [10.105, 0.808, 10.373], [4.412, 9.71, 8.045], [0.134, 0.117, 11.728], [2.967, 1.622, 5.957], [2.766, 3.223, 5.646], [8.082, 9.222, 8.925], [2.188, 3.916, 8.015], [8.079, 8.0, 9.995], [10.262, 9.63, 12.934], [8.873, 7.211, 5.398], [7.969, 4.474, 8.392], [9.904, 9.843, 5.386], [2.728, 4.519, 6.6], [9.17, 2.082, 10.683], [0.227, 0.651, 5.927], [0.451, 7.987, 6.768], [4.494, 1.259, 5.464], [7.981, 1.481, 15.312], [9.224, 10.245, 9.543], [8.341, 4.444, 9.947], [3.344, 8.773, 8.807], [0.397, 4.141, 10.267], [5.727, 1.057, 12.313], [8.563, 2.838, 6.004], [0.966, 1.464, 9.719], [8.208, 5.837, 5.975], [9.372, 4.002, 12.431], [2.876, 1.287, 7.552], [4.737, 1.121, 9.95], [8.455, 3.114, 7.618], [5.592, 3.574, 5.87], [2.461, 4.87, 12.797], [9.53, 8.482, 6.214], [0.432, 0.506, 7.543], [6.58, 5.996, 5.927], [1.726, 0.815, 5.265], [2.66, 7.839, 12.504], [4.114, 5.325, 6.861], [0.811, 6.047, 8.554], [7.326, 1.817, 5.589], [8.154, 8.029, 11.636], [4.842, 8.981, 12.234], [4.435, 1.705, 11.449], [6.027, 9.995, 12.741], [1.43, 6.865, 7.302], [9.274, 0.504, 15.236], [1.761, 5.754, 6.151], [9.435, 3.656, 10.86], [1.004, 9.563, 13.964], [8.563, 4.352, 5.319], [7.359, 9.397, 12.081], [5.712, 1.647, 7.703], [2.789, 5.107, 10.194], [5.797, 2.002, 6.132], [9.72, 8.205, 12.255], [2.737, 7.598, 7.932], [9.898, 2.016, 5.623], [8.13, 3.403, 21.57], [9.604, 10.402, 22.955], [4.517, 6.126, 11.859], [9.605, 3.402, 22.955], [1.766, 8.652, 21.852], [4.687, 7.024, 17.504], [0.399, 5.15, 23.322], [2.879, 6.902, 21.567], [9.833, 5.112, 18.841], [5.6, 6.904, 21.373], [8.458, 1.653, 23.383], [3.207, 5.152, 23.381], [8.128, 6.905, 21.571], [1.555, 3.794, 17.487], [5.416, 3.111, 19.309], [0.419, 7.169, 19.19], [0.399, 8.652, 23.326], [6.737, 8.491, 19.525], [5.599, 10.402, 21.374], [5.783, 10.407, 18.925], [1.872, 10.406, 17.324], [8.322, 8.47, 17.49], [0.353, 3.401, 21.367], [5.648, 1.651, 23.33], [2.882, 3.402, 21.567], [8.459, 8.654, 23.384], [4.353, 3.401, 22.957], [4.446, 4.88, 19.087], [7.017, 1.653, 21.859], [3.206, 1.653, 23.38], [6.852, 4.909, 19.792], [1.686, 1.706, 19.757], [7.018, 5.153, 21.857], [6.958, 1.553, 19.822], [5.834, 6.694, 19.108], [9.018, 10.853, 19.55], [0.35, 10.401, 21.368], [1.715, 5.244, 19.715], [0.351, 6.902, 21.368], [8.46, 5.154, 23.382], [5.183, 8.525, 15.957], [7.015, 8.653, 21.86], [1.768, 5.15, 21.852], [4.335, 1.463, 19.032], [3.05, 5.418, 17.768], [2.613, 10.43, 19.059], [6.412, 3.219, 17.614], [4.35, 10.401, 22.958], [1.663, 8.672, 19.758], [5.48, 10.404, 16.93], [5.199, 7.034, 14.599], [8.952, 3.357, 14.582], [1.767, 1.652, 21.851], [9.604, 6.902, 22.955], [9.563, 8.861, 19.311], [5.648, 5.151, 23.327], [0.546, 4.08, 14.579], [4.351, 6.9, 22.957], [5.603, 3.401, 21.373], [8.036, 4.469, 18.123], [9.982, 7.409, 17.268], [7.796, 10.376, 18.148], [3.206, 8.652, 23.379], [1.063, 6.813, 14.81], [0.399, 1.653, 23.323], [4.21, 9.269, 19.105], [3.23, 4.82, 15.905], [9.545, 2.186, 18.98], [0.622, 3.415, 19.239], [2.878, 10.402, 21.568], [8.127, 10.403, 21.571], [5.647, 8.652, 23.332], [7.174, 8.139, 15.946], [1.123, 8.72, 16.11], [3.097, 1.064, 12.001], [9.558, 9.827, 16.32], [6.995, 3.789, 14.438], [1.762, 6.892, 17.613], [3.176, 6.425, 14.319], [9.035, 3.918, 16.529], [0.217, 5.736, 13.087], [0.134, 5.478, 16.299], [7.036, 5.973, 14.191], [-0.07, 1.649, 15.115], [3.624, 1.491, 14.919], [9.114, 5.623, 14.609], [5.776, 1.641, 15.496], [3.244, 8.631, 15.34], [4.391, 3.369, 11.513], [3.106, 10.149, 13.609], [5.697, 10.035, 14.34], [1.945, 2.71, 15.499]]}, "notes_on_the_results": {"known_limit": "Where our DFT code holds a lanthanide's 4f shell in the core, it uses pslibrary's PAW files with an added f projector. That projector was set by agreement with VASP, so a repeat in VASP isn't wholly independent. "}, "run_times": ["melt and quench of 2 cells with the learned potential PET-MAD, 64 runs (164 atoms): 2,912 to 4,964 s each on 4 vCPUs (AMD EPYC, Intel Xeon).", "r²SCAN relaxation in our DFT code, 128 runs (164 atoms): 131 to 1,145 s each on 16 vCPUs (AMD EPYC, Intel Xeon).", "HSE06 single point in our DFT code, 4 runs (164 atoms): 548 to 1,209 s each on 16 vCPUs (AMD EPYC, Intel Xeon)."]}